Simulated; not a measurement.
{"formula": "K2NpW3O12", "space_group": "R-3m", "property": "magnetic ground state among collinear orders", "method": {"name": "r²SCAN", "program": "dft", "known_error": "On compounds of Ce, Yb and the actinides in our tests, it told rightly whether a magnet has a net moment or is an antiferromagnet in 29 of 41, and gave moments to 30 of 43 that have no magnetic order."}, "notes": ["The moments are spins alone, and a site's is that within a sphere whose radius is about 0.4 of its atom's shortest bond.", "The values with spin–orbit coupling rest on a further run, with no atom moved and the spins started along c. All the others leave it out. A small change in an actinide's spin doesn't show that the coupling matters little.", "A partly filled 5f shell has several states in r²SCAN, and a calculation can end in one that is up to 0.1 eV per atom above the lowest, with another gap and another ranking of the magnetic orders.", "The moments on neptunium are the spins alone, without the orbital moment, which opposes the spin and is usually as large or larger. The real moments on neptunium, and their order, may be quite different, or they may vanish.", "r²SCAN puts the filled 5f levels of neptunium too high and the empty ones too low, so the real gap may be much wider than r²SCAN's, as it was by 1.5 to 2 eV in our tests of three dioxides."], "caution": "Some of these results are doubtful; see the notes after them.", "values": {"magnetic_order": "antiferromagnetic", "kind_of_order_is_decided_in_this_method": true, "net_moment_μB_per_formula_unit": 0.0, "site_moments_μB": {"Np": [2.49, -2.53]}, "with_spin_orbit": {"sizes_of_spin_moments_μB": {"Np": 2.36}}, "without_it_on_the_same_k_points": {"sizes_of_spin_moments_μB": {"Np": 2.51}}, "list_of_orders_from_another_structure_or_filling": [{"order": "the ground state's order (spins opposed in 2/3 of the Np–Np pairs at 7.36 Å and 2/3 at 7.55 Å)", "energy_meV_per_magnetic_atom": -98}, {"order": "spins opposed in 2/3 of the Np–Np pairs at 7.36 Å and 1/3 at 7.55 Å", "energy_meV_per_magnetic_atom": -94}, {"order": "parallel spins", "energy_meV_per_magnetic_atom": 0}, {"order": "spins opposed in none of the Np–Np pairs at 7.36 Å and all at 7.55 Å", "energy_meV_per_magnetic_atom": 70}]}, "structure": {"cell": {"a": 7.379, "c": 18.753}, "sites": [["K", "6c", 0, 0, 0.3376], ["Np", "3a", 0, 0, 0], ["W", "9d", 0.5, 0, 0.5], ["O", "18h", 0.1203, 0.8797, 0.179], ["O", "18h", 0.1428, 0.8572, 0.9329]], "relaxed_in": "r²SCAN", "starting_structure": "a calculated one from the Alexandria database"}, "ground_state": {"method": "r²SCAN", "program": "dft", "energy_above_hull_meV_per_atom": 75}, "notes_on_the_results": {"notes": ["By their coarse meshes of k-points, the list's energies can be several meV off.", "Spins are opposed in 2/3 of the Np–Np pairs at 7.38 Å and in 2/3 at 7.56 Å. The spins form alternating (012) layers, 5.3 Å apart. With its spins parallel, the net moment is 3.00 μB per formula unit, which counts the spin outside the spheres too.", "This is the lowest state found from 14 collinear starts. The list's distances and energies, per Np, are from rougher runs with fewer k-points, on the structure to which parallel spins first relaxed. With the two compared states relaxed and with the full k-points, this state lies 2.0 meV per Np below parallel spins. The list leaves out the state without moments, which lies at +1123. In the list, the states at 0 and +70 are metals.", "Parallel spins gain 213 meV per Np on leaving the crystal's symmetry, under which the electrons share a degenerate level's orbitals equally. That comes from filling some of those orbitals rather than others, together with the distortion, and mostly from the filling if the atoms hardly move. The comparison of the orders allows for it.", "Spin–orbit coupling, which the search of orders leaves out, splits an f shell's levels by itself, so the real crystal may gain nothing by distorting.", "The list is from before parallel spins gained 213 meV per Np, so its differences hold much of that gain, and aren't couplings of the spins."]}}